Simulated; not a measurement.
{"formula": "KRuO4", "space_group": "I4_1/a", "property": "dielectric response", "method": {"name": "PBEsol+U (U = 3.5 eV on Ru) perturbation theory, at 0 K, in its magnetic order and averaged over that order's domains", "program": "dft", "known_error": "In our tests of PBEsol on magnetic insulators, nearly all with a U, the electronic permittivity was typically 17% above the measured one (17 crystals, whose mean errors ran from 5 to 40%), and the static one typically 15% off, mostly too high, and at worst by about 43% (19, many measured at room temperature), but no tested crystal had a moment on a 4d or 5d metal."}, "notes": ["The indices and the reflectance, at normal incidence, hold well below the gap and above the vibrations, and the polarisability is by Clausius and Mossotti's relation. A single permittivity is a mean over directions, and the single index and the reflectance follow from the mean electronic permittivity. The principal indices are listed lowest first, and the birefringence is their spread.", "Tensors have x along a and y in the plane of a and b, and a Born tensor is that of the atom at its site's listed position, with a row for each direction of the field.", "The listed frequencies are harmonic, at Γ and transverse, with each degenerate set given once. Stability away from Γ wasn't calculated.", "The remaining notes are on the crystal's structure and ground state.", "r²SCAN can choose the wrong magnetic order, or give one to a crystal that really has none."], "caution": "Some of these results are doubtful; see the notes after them.", "values": {"static_permittivity": 7.16, "electronic_permittivity": 3.67, "ionic_permittivity": 3.49, "refractive_index": 1.92, "principal_refractive_indices": [1.914, 1.917, 1.917], "birefringence": 0.003, "reflectance_below_the_gap": 0.099, "electronic_polarisability_Å3_per_formula_unit": 11.3, "static_permittivity_tensor": [[7.11, 0, 0], [0, 7.11, 0], [0, 0, 7.25]], "electronic_permittivity_tensor": [[3.67, 0, 0], [0, 3.67, 0], [0, 0, 3.66]], "born_charges_e": [{"site": "K", "mean": 1.42, "tensor": [[1.47, -0.07, 0], [0.07, 1.47, 0], [0, 0, 1.32]]}, {"site": "Ru", "mean": 2.96, "tensor": [[2.63, 0.18, 0], [-0.18, 2.63, 0], [0, 0, 3.63]]}, {"site": "O", "mean": -1.09, "tensor": [[-0.78, 0.44, -0.39], [0.49, -1.27, 0.55], [-0.27, 0.67, -1.24]]}], "infrared_active_frequencies_cm-1": [83, 117, 130, 185, 292, 300, 822, 875], "permittivity_that_each_adds": [1.1, 0.42, 0.92, 0.6, 0.07, 0.1, 0.12, 0.18], "other_optical_frequencies_cm-1": [59, 67, 98, 103, 127, 130, 146, 244, 272, 280, 294, 326, 843, 868, 874, 889], "highest_polar_longitudinal_frequency_cm-1": 907}, "structure": {"origin_choice": 2, "cell": {"a": 5.652, "c": 12.607}, "sites": [["K", "4a", 0, 0.25, 0.125], ["Ru", "4b", 0, 0.25, 0.625], ["O", "16f", 0.1227, 0.0248, 0.6991]], "relaxed_in": "r²SCAN", "starting_structure": "a measured one from the Crystallography Open Database"}, "ground_state": {"method": "r²SCAN", "program": "dft", "energy_above_hull_meV_per_atom": 0, "magnetic_order": "antiferromagnetic"}, "notes_on_the_results": {"notes": ["In r²SCAN the gap is under 0.3 eV, so the crystal was relaxed again in PBEsol+U, with a U of 3.5 eV on Ru. These results are for that crystal, and the structure that is given is the one from which it began. The new cell is 0.2% larger, and its gap on the k-mesh is 0.32 eV.", "The least direct gap is only 0.50 eV in PBEsol+U, whose gaps are usually too narrow, so the electronic permittivity and the figures that grow with it may be too large. In our tests r²SCAN's ε∞ was 7% above measurement in GaAs, but 29% in Cu₂O, whose band edge has d states.", "Of the 3.49 that the ions add to the mean permittivity, 1.10 comes from the vibration at 83 cm⁻¹ (kinetic energy 79% O and 20% K), 0.92 from that at 130 cm⁻¹ (61% K, 28% O and 11% Ru) and 0.60 from that at 185 cm⁻¹ (80% O and 19% Ru). The polar vibrations' mean frequency, weighted by what each adds and taken over inverse squares, is 115 cm⁻¹.", "The lowest optical vibration's kinetic energy is 66% Ru and 25% O, and the highest one's 100% O.", "With so narrow a gap the electronic permittivity can be far off.", "The structure's symmetry forbids piezoelectricity.", "The remaining notes are on the crystal's structure and ground state.", "Without a U, the gap in r²SCAN of a compound with moments on an open d shell can be several times too narrow.", "The ground state leaves out spin–orbit coupling, which is strong on Ru, and can change or remove the moments, and with them the order and any gap."]}, "run_times": {"this_property": ["PBEsol+U single point, 4 runs (12 atoms, spin-polarised): from 9 s (32 k-points, light settings) to 16 s (45 k-points) on 4 vCPUs (AMD EPYC), summing to 49 s.", "PBEsol+U single point (12 atoms, 256 k-points, spin-polarised): 13 s on 16 vCPUs (AMD EPYC).", "PBEsol+U search for the lowest filling of the orbitals, 2 runs (12 atoms, 16 k-points, spin-polarised, light settings): 6 to 29 s each on 4 vCPUs (AMD EPYC).", "PBEsol+U relaxation, 2 runs (12 atoms, spin-polarised): 16 s (180 k-points, 2 steps) and 18 s (96 k-points, 7 steps) on 16 vCPUs (AMD EPYC).", "PBEsol+U single point with band energies, 2 runs (12 atoms, 180 k-points, spin-polarised): 17 s (bands at 65 k-points) and 27 s (bands at 181 k-points) on 16 vCPUs (AMD EPYC).", "PBEsol+U DFPT Γ-point phonons, permittivity and Born charges with their ground state (12 atoms, 180 k-points, 288-point k-mesh for the field's response in a reduced basis, 576-point k-mesh for the sum of the electric susceptibility, spin-polarised): 25 min on 16 vCPUs (AMD EPYC).", "Together these used 7.2 vCPU-hours."]}}